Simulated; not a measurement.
{"property": "migration barrier, by several methods", "host": "SiC", "host_structure": "4H", "defect": "interstitial Co", "charge": 1, "unpaired_electrons": 2, "definition": "The highest point of the lowest path that was found on which the guest can travel without end in at least one direction, counted from the defect's lowest form (a form is a relaxed local minimum), at a fixed charge and spin. As for diffusion in equilibrium, the path needn't pass through that form, though a guest that starts there has to get out of it first. The guest may take a host atom's site while that atom stays beside it (within 3.3 Å for the lowest form, unless the path has a lower one, and about 4.7 Å on the way, or 0.3 Å more in the larger cell). It leaves out the energy to form the defect, and any trapping at others. That path is r²SCAN's, for travel within the (0 0 1) plane. A rough first look in r²SCAN tried the charges +3, +2, +1 and 0. This one was taken as the lowest of those over part of the gap. It needn't be the stable one at a given Fermi level.", "in_every_method": "The structures are r²SCAN's, in fixed supercells on the host's r²SCAN lattice, and the other methods' values are at those. A method shares the doubts of those that it builds on. There is no zero-point, thermal or spin–orbit term, and the two functionals have no added dispersion term. The number of unpaired electrons is held. A charged cell has a uniform background, and no correction, which would nearly cancel in a barrier.", "check_against_measurements": "Only the two functionals were set against measurements of anything like this defect. The search can miss a lower form or path, which no later method would mend, and a measured barrier can include trapping or be along a harder direction.", "methods": [{"method": "r²SCAN", "program": "dft", "how": "Plane-wave PAW DFT, on the host's r²SCAN lattice, with the supercell fixed and all atoms free. Forms were relaxed from many starts and joined by climbing-image elastic bands, in r²SCAN at 420 eV, in 96 sites with one mean-value k-point. The search then went on from its low forms and hops in 400 sites with one mean-value k-point. In all it took 156 relaxations and 96 bands in r²SCAN. r²SCAN's barrier is from single points on the deciding structures, at 520 eV with 2×2×2 k-points. Those runs were made earlier, and aren't among the times below.", "known_error": "It missed 10 loosely measured barriers of interstitials, most in nitrides, by 0.43 eV on average (at worst 1.15 too low).", "barrier_eV": 1.98}, {"method": "HSE06", "program": "dft", "how": "r²SCAN's value, plus the change from r²SCAN to HSE06 in self-consistent single points, in 96 sites at 520 eV with one mean-value k-point.", "known_error": "With its own structures it did about as well as r²SCAN on those.", "barrier_eV": 2.21}, {"method": "RPA+ on r²SCAN's orbitals", "program": "dft", "how": "r²SCAN's value, plus the change from r²SCAN to exact exchange with random-phase correlation and a local short-range correction, evaluated once on r²SCAN's orbitals. That is for the whole cell of 96 sites at 500 eV, without the cores' correlation, at the one k-point (½, ½, 0).", "known_error": "It wasn't checked on this sort of defect, and was no nearer than r²SCAN to other guests' measured barriers. Another k-point moved its change by up to 0.24 eV in a test with a small gap, and by 0.03 or less in four others.", "barrier_eV": 2.05, "each_run_with_its_scf": ["15.5 minutes on 32 vCPUs, with 22 GiB", "17.4 minutes on 32 vCPUs, with 22 GiB"]}, {"method": "RPA+ on HSE06's orbitals", "program": "dft", "how": "HSE06's value, plus the change from HSE06 to exact exchange with random-phase correlation and a local short-range correction, evaluated once on HSE06's orbitals. That is for the whole cell of 96 sites at 500 eV, without the cores' correlation, at the one k-point (½, ½, 0).", "known_error": "It wasn't checked on this sort of defect, and was no nearer than r²SCAN to other guests' measured barriers. Other k-points moved its change by up to 0.05 eV in five hops in Si and Ge.", "barrier_eV": 2.17, "each_run_with_its_scf": ["19.1 minutes on 32 vCPUs, with 29 GiB", "20.1 minutes on 32 vCPUs, with 29 GiB"]}, {"method": "CCSD(T) embedded in RPA+", "program": "dft", "how": "The value in RPA+ on HSE06's orbitals, plus the change when coupled cluster with singles, doubles and perturbative triples replaces it for 64 electrons on and around 1 Co, 6 C and 4 Si, in the same cell and at the same k-point. It keeps about 8 to 11 virtual natural orbitals for each occupied one, with an MP2 correction for more. The rest of the crystal stays in RPA+.", "known_error": "It wasn't checked on this sort of defect, and was no nearer than r²SCAN to other guests' measured barriers. A larger region or more virtual orbitals moved it by up to 0.03 eV in five simple closed-shell hops.", "barrier_eV": 2.15, "each_run_with_its_scf_and_rpa": ["102.8 minutes on 60 vCPUs, with 94 GiB", "86.2 minutes on 60 vCPUs, with 94 GiB"]}], "warnings_in_those_runs": {"correlation_precision": "With these settings, the correlated method runs partly below double precision."}, "structures": {"about": "r²SCAN's places in the smaller cell, in Å, of the atoms near the change, at the minimum and then at the saddle, where like atoms are paired by nearness. The saddle needn't lie beside the minimum, so the arrows needn't show a single hop, and an atom's periodic image may be nearer to the guest than the place that is shown. A star marks CCSD(T)'s region.", "unit_cell_ang": [[3.078, 0.0, 0.0], [-1.539, 2.665, 0.0], [0.0, 0.0, 10.077]], "supercell_ang": [[0.0, 0.0, 10.077], [0.0, 10.661, 0.0], [-9.233, -5.33, 0.0]], "atoms": ["Co* 0.00 0.00 0.00 → 0.09 -1.08 0.26", "C* 1.57 -0.90 1.10 → 1.75 -0.79 1.03", "C* 0.00 -1.78 -1.44 → 0.05 -1.77 -1.52", "C* -1.57 -0.90 1.10 → -1.66 -0.88 1.13", "Si* 0.00 -1.82 1.74 → -0.22 -2.00 1.99", "Si* 1.67 -0.96 -0.88 → 1.77 -0.80 -0.99", "C* 0.00 1.81 1.10 → 0.00 1.75 1.07", "Si* -1.68 -0.96 -0.88 → -1.70 -0.82 -0.88", "Si* 0.00 1.93 -0.88 → 0.01 1.77 -0.83", "C* 1.54 0.89 -1.44 → 1.58 0.96 -1.51", "C* -1.55 0.89 -1.44 → -1.57 0.93 -1.47", "Si 1.57 0.91 1.74 → 1.58 0.93 1.70", "Si -1.58 0.91 1.74 → -1.57 0.91 1.73", "C 0.00 -3.56 1.08 → -0.03 -3.62 1.12", "Si 0.00 -3.56 -0.81 → 0.00 -3.56 -0.82"]}, "run_times": ["r²SCAN single point, in the DFT code, 2 runs (97 atoms): 14 to 16 s each on 16 vCPUs (AMD EPYC).", "HSE06 single point, in the DFT code, 2 runs (97 atoms): 59 to 95 s each on 16 vCPUs (AMD EPYC).", "RPA+ single point on r²SCAN's orbitals, in the DFT code, 2 runs (97 atoms): 931 to 1,048 s each on 32 vCPUs (AMD EPYC).", "RPA+ single point on HSE06's orbitals, in the DFT code, 2 runs (97 atoms): 1,146 to 1,210 s each on 32 vCPUs (AMD EPYC).", "CCSD(T) within RPA+ single point on HSE06's orbitals, in the DFT code, 2 runs (97 atoms): 5,171 to 6,170 s each on 60 vCPUs (Intel Xeon)."]}